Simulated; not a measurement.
{"formula": "SbAs2", "space_group": "C2/m", "property": "one free layer's structure and bands, and the energy to peel it off the crystal", "method": {"name": "r²SCAN+rVV10, with HSE06 for the gap that is marked so", "program": "dft", "known_error": "In our tests its exfoliation energies lay within the wide scatter of measurements for three crystals and 35% under the one measurement for a fourth, the gaps of 11 monolayers were on average a fifth narrower than tunnelling spectra give on a substrate (which itself narrows them), and the ionisation energies of three dichalcogenides were within 0.15 eV of the usual values on a substrate, so that with the narrow gaps their affinities came out 0.4 to 0.6 eV too large, while wide-gap BN's ionisation energy was 1.5 eV too small. Those tests were all without HSE06."}, "notes": ["Energies are for each Å² that the layer has in the crystal.", "Here k is in the reciprocal vectors of the layer's cell.", "The layer's other figures leave out spin–orbit coupling.", "The layer was relaxed with about 14 Å of vacuum between its images, keeping its symmetry, and wasn't tested for distortions or unstable vibrations. Its cell is converged to about 0.3% by its stress, with any steps made between relaxations in fixed cells.", "The space group and the ground state are the bulk crystal's, as are the sizes of the errors in the later notes, though their warnings about the method hold for the layer too."], "caution": "Some of these results are doubtful; see the notes after them.", "structure": {"free_layer": {"layer_group_in_its_standard_setting": "c2/m11", "cell": {"a": 3.728, "b": 9.845, "gamma": 100.91}, "columns": ["element", "x", "y", "height_Å"], "atoms": [["Sb", 0.2798, 0.5595, -0.878], ["Sb", 0.7202, 0.4405, 0.878], ["As", 0.9479, 0.8959, -0.707], ["As", 0.6059, 0.2119, -0.611], ["As", 0.3941, 0.7882, 0.611], ["As", 0.0521, 0.1041, 0.707]], "relaxed_in": "r²SCAN+rVV10"}, "bulk_crystal": {"cell": {"a": 13.32, "b": 3.976, "c": 5.908, "beta": 107.08}, "sites": [["Sb", "4i", 0.1703, 0, 0.4551], ["As", "4i", 0.1515, 0, 0.9024], ["As", "4i", 0.4757, 0, 0.1866]], "relaxed_in": "r²SCAN+rVV10", "starting_structure": "a calculated one from the Alexandria database"}}, "values": {"exfoliation_energy_meV_per_Å2": 19.6, "exfoliation_energy_meV_per_atom": 132, "exfoliation_energy_without_relaxing_the_layer_meV_per_Å2": 31.0, "layer_band_gap_eV": 0.84, "layer_gap_is_direct": true, "layer_valence_top_at": "a point near k = (0, 0.02)", "layer_conduction_bottom_at": "a point near k = (0, 0.02)", "layer_band_gap_hse06_eV": 1.14, "layer_band_gap_with_spin_orbit_eV": 0.79, "layer_ionisation_energy_eV": 4.79, "layer_electron_affinity_eV": 3.94, "layer_magnetic_order": "none", "layer_thickness_between_outermost_nuclei_Å": 1.76, "layer_strain_when_freed_percent": {"least": -6.2, "greatest": -4.5}, "layer_spacing_in_the_crystal_Å": 3.72, "shortest_contact_between_layers_Å": 3.2}, "ground_state": {"method": "r²SCAN+rVV10", "program": "dft", "energy_above_hull_meV_per_atom": 43, "magnetic_order": "none"}, "notes_on_the_results": {"notes": ["Where the edges lie is less sure than the gap, since other valleys may come close.", "In HSE06, by the DFT code, at the same positions and without spin–orbit coupling, the layer's gap is 1.14 eV, direct or nearly so. The crystal's gap in HSE06 is zero.", "In the DFT code's r²SCAN+rVV10, the layer's gap is 0.79 eV with spin–orbit coupling and 0.84 eV without.", "The shortest contact between the crystal's layers is Sb–As, which may be partly a chemical bond, unlike those in the van der Waals crystals of our tests.", "The longer bonds between the layers would make the crystal count as three-dimensional if all were about 0.1 Å shorter, so calling it layered says little about how firmly the layers hold."]}, "run_times": {"this_property": ["r²SCAN+rVV10 single point, 13 runs (6 atoms, 1,512 k-points): 16 to 34 s each on 16 vCPUs (AMD EPYC), summing to 5.0 min.", "r²SCAN+rVV10 single point, 3 runs (6 atoms): from 10 s (20 k-points) to 28 s (84 k-points, cell with vacuum) on 4 vCPUs (AMD EPYC), summing to 52 s.", "r²SCAN+rVV10 relaxation in a fixed cell, 7 runs (6 atoms, 84 k-points, cell with vacuum): from 14 s to 20 s (both of those: 5 steps) on 16 vCPUs (AMD EPYC), summing to 1.9 min.", "r²SCAN+rVV10 single point with band energies, 2 runs (6 atoms, 36 k-points, bands at 98 k-points, cell with vacuum): 11 to 14 s each on 16 vCPUs (AMD EPYC).", "r²SCAN+rVV10 single point with band energies, 6 runs (6 atoms, 36 k-points, cell with vacuum): from 17 s (bands at 12 k-points) to 22 s (bands at 22 k-points) on 4 vCPUs (AMD EPYC), summing to 1.9 min.", "HSE06 single point with band energies (6 atoms, 20 k-points, bands at 4 k-points): 24 s on 32 vCPUs (AMD EPYC).", "HSE06 single point with band energies (6 atoms, 135 k-points, bands at 11 k-points): 20 s on 16 vCPUs (AMD EPYC).", "r²SCAN+rVV10+SOC single point with band energies (6 atoms, 20 k-points, bands at 15 k-points): 13 s on 16 vCPUs (AMD EPYC).", "Together these used 2.5 vCPU-hours."]}}